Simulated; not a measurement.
{"series": "A radical breaks one of a surface atom's bonds (the etchant: H; the surface: α-cristobalite SiO₂(101) with 4.9 F per nm²; the site: 1; the atom's end groups at first: F; the atom that the radical attacks: the reacting one; the kind of bond: one to the solid; the earlier steps' gas: HF)", "what_changes": "the number of earlier steps on that atom", "about": "These values are gathered from the members' own records, and the series may have further members that aren't given here. A pair of members is compared in the methods that have both. The methods disagree on it if two put it in opposite orders, each by more than any stated margin, and it's otherwise too close to tell if one is within that margin. Signs are counted likewise. A percentage is null where the mean size is within the margin. Agreement between methods doesn't show that they're right.", "quantities": [{"quantity": "the barrier from the lowest earlier minimum on the surface to the saddle, in eV", "methods_and_checks": ["Plane-wave PAW DFT on slabs in the DFT code, with no zero-point terms. A learned potential proposed the structures, r²SCAN+rVV10 converged them, and any other method is a single point on those. For five abstractions of H from silanes and germane by H or Br atoms in the gas, whose measured activation energies are 0.03 to 0.22 eV, r²SCAN+rVV10 and HSE06-D3(BJ) gave no barrier, and CCSD(T) on r²SCAN+rVV10's paths was 67% too low, so all missed our mark. The highest step of one atom's removal didn't predict the measured activation energies of eight whole etches of Si and SiO₂, and missed our mark. Three of those, all by halogens or their atoms, had a stage for which no path to a stable product was found, and the other five were off by 0.8 eV on average (about 80%). RPBE has no dispersion term, so can put a state that dispersion binds, as it does a large adsorbed molecule, far too high. The methods' agreement is therefore also counted without it. A value “on a cluster” is a hybrid's on the slab, corrected to the named method on a cluster that is cut from it, and so isn't independent of that hybrid's."], "members": [{"member": "1, (*O)₂SiF₂, bond to *O (a back bond)", "note": "Its own record lists a doubt.", "r²SCAN+rVV10": 2.27, "CCSD(T) on a cluster": 2.98, "HSE06-D3(BJ)": 2.59, "rev-vdW-DF2": 1.89, "RPBE": 1.93, "ωB97M-V on a cluster": 2.82}, {"member": "2, (*O)SiF₃, bond to *O (a back bond)", "note": "Its own record lists a doubt.", "r²SCAN+rVV10": 2.06, "CCSD(T) on a cluster": 2.7, "HSE06-D3(BJ)": 2.41, "rev-vdW-DF2": 1.63, "RPBE": 1.62, "ωB97M-V on a cluster": 2.45}], "agreement": {"margin": 0.03, "all methods but CCSD(T) on a cluster and RPBE and ωB97M-V on a cluster": {"on_each_member's_sign": {"agree": 2, "disagree": 0}, "on_each_pair's_order": {"agree": 1, "disagree": 0}}, "all methods": {"on_each_member's_sign": {"agree": 2, "disagree": 0}, "on_each_pair's_order": {"agree": 1, "disagree": 0}}, "HSE06-D3(BJ) against r²SCAN+rVV10": {"on_each_member's_sign": {"agree": 2, "disagree": 0}, "on_each_pair's_order": {"agree": 1, "disagree": 0}, "mean_difference": 0.335, "mean_absolute_difference_as_percent_of_the_mean_size": 15.5, "mean_absolute_difference_in_changes_between_members_as_percent_of_their_mean_size": 14.3}, "rev-vdW-DF2 against r²SCAN+rVV10": {"on_each_member's_sign": {"agree": 2, "disagree": 0}, "on_each_pair's_order": {"agree": 1, "disagree": 0}, "mean_difference": -0.405, "mean_absolute_difference_as_percent_of_the_mean_size": 18.7, "mean_absolute_difference_in_changes_between_members_as_percent_of_their_mean_size": 23.8}, "CCSD(T) on a cluster against r²SCAN+rVV10": {"on_each_member's_sign": {"agree": 2, "disagree": 0}, "on_each_pair's_order": {"agree": 1, "disagree": 0}, "mean_difference": 0.675, "mean_absolute_difference_as_percent_of_the_mean_size": 31.2, "mean_absolute_difference_in_changes_between_members_as_percent_of_their_mean_size": 33.3}, "RPBE against r²SCAN+rVV10": {"on_each_member's_sign": {"agree": 2, "disagree": 0}, "on_each_pair's_order": {"agree": 1, "disagree": 0}, "mean_difference": -0.39, "mean_absolute_difference_as_percent_of_the_mean_size": 18.0, "mean_absolute_difference_in_changes_between_members_as_percent_of_their_mean_size": 47.6}, "ωB97M-V on a cluster against r²SCAN+rVV10": {"on_each_member's_sign": {"agree": 2, "disagree": 0}, "on_each_pair's_order": {"agree": 1, "disagree": 0}, "mean_difference": 0.47, "mean_absolute_difference_as_percent_of_the_mean_size": 21.7, "mean_absolute_difference_in_changes_between_members_as_percent_of_their_mean_size": 76.2}}}, {"quantity": "the largest rise on the whole way from the reactants to the products, any desorption included, in eV", "methods_and_checks": ["Plane-wave PAW DFT on slabs in the DFT code, with no zero-point terms. A learned potential proposed the structures, r²SCAN+rVV10 converged them, and any other method is a single point on those. For five abstractions of H from silanes and germane by H or Br atoms in the gas, whose measured activation energies are 0.03 to 0.22 eV, r²SCAN+rVV10 and HSE06-D3(BJ) gave no barrier, and CCSD(T) on r²SCAN+rVV10's paths was 67% too low, so all missed our mark. The highest step of one atom's removal didn't predict the measured activation energies of eight whole etches of Si and SiO₂, and missed our mark. Three of those, all by halogens or their atoms, had a stage for which no path to a stable product was found, and the other five were off by 0.8 eV on average (about 80%). RPBE has no dispersion term, so can put a state that dispersion binds, as it does a large adsorbed molecule, far too high. The methods' agreement is therefore also counted without it. A value “on a cluster” is a hybrid's on the slab, corrected to the named method on a cluster that is cut from it, and so isn't independent of that hybrid's."], "members": [{"member": "1, (*O)₂SiF₂, bond to *O (a back bond)", "note": "Its own record lists a doubt.", "r²SCAN+rVV10": 2.27, "CCSD(T) on a cluster": 2.98, "HSE06-D3(BJ)": 2.59, "rev-vdW-DF2": 1.89, "RPBE": 1.99, "ωB97M-V on a cluster": 2.82}, {"member": "2, (*O)SiF₃, bond to *O (a back bond)", "note": "Its own record lists a doubt.", "r²SCAN+rVV10": 2.07, "CCSD(T) on a cluster": 2.7, "HSE06-D3(BJ)": 2.41, "rev-vdW-DF2": 1.71, "RPBE": 1.76, "ωB97M-V on a cluster": 2.49}], "agreement": {"margin": 0.03, "all methods but CCSD(T) on a cluster and RPBE and ωB97M-V on a cluster": {"on_each_member's_sign": {"agree": 2, "disagree": 0}, "on_each_pair's_order": {"agree": 1, "disagree": 0}}, "all methods": {"on_each_member's_sign": {"agree": 2, "disagree": 0}, "on_each_pair's_order": {"agree": 1, "disagree": 0}}, "HSE06-D3(BJ) against r²SCAN+rVV10": {"on_each_member's_sign": {"agree": 2, "disagree": 0}, "on_each_pair's_order": {"agree": 1, "disagree": 0}, "mean_difference": 0.33, "mean_absolute_difference_as_percent_of_the_mean_size": 15.2, "mean_absolute_difference_in_changes_between_members_as_percent_of_their_mean_size": 10.0}, "rev-vdW-DF2 against r²SCAN+rVV10": {"on_each_member's_sign": {"agree": 2, "disagree": 0}, "on_each_pair's_order": {"agree": 1, "disagree": 0}, "mean_difference": -0.37, "mean_absolute_difference_as_percent_of_the_mean_size": 17.1, "mean_absolute_difference_in_changes_between_members_as_percent_of_their_mean_size": 10.0}, "CCSD(T) on a cluster against r²SCAN+rVV10": {"on_each_member's_sign": {"agree": 2, "disagree": 0}, "on_each_pair's_order": {"agree": 1, "disagree": 0}, "mean_difference": 0.67, "mean_absolute_difference_as_percent_of_the_mean_size": 30.9, "mean_absolute_difference_in_changes_between_members_as_percent_of_their_mean_size": 40.0}, "RPBE against r²SCAN+rVV10": {"on_each_member's_sign": {"agree": 2, "disagree": 0}, "on_each_pair's_order": {"agree": 1, "disagree": 0}, "mean_difference": -0.295, "mean_absolute_difference_as_percent_of_the_mean_size": 13.6, "mean_absolute_difference_in_changes_between_members_as_percent_of_their_mean_size": 15.0}, "ωB97M-V on a cluster against r²SCAN+rVV10": {"on_each_member's_sign": {"agree": 2, "disagree": 0}, "on_each_pair's_order": {"agree": 1, "disagree": 0}, "mean_difference": 0.485, "mean_absolute_difference_as_percent_of_the_mean_size": 22.4, "mean_absolute_difference_in_changes_between_members_as_percent_of_their_mean_size": 65.0}}}, {"quantity": "the saddle's energy from the gas, in eV", "methods_and_checks": ["Plane-wave PAW DFT on slabs in the DFT code, with no zero-point terms. A learned potential proposed the structures, r²SCAN+rVV10 converged them, and any other method is a single point on those. For five abstractions of H from silanes and germane by H or Br atoms in the gas, whose measured activation energies are 0.03 to 0.22 eV, r²SCAN+rVV10 and HSE06-D3(BJ) gave no barrier, and CCSD(T) on r²SCAN+rVV10's paths was 67% too low, so all missed our mark. The highest step of one atom's removal didn't predict the measured activation energies of eight whole etches of Si and SiO₂, and missed our mark. Three of those, all by halogens or their atoms, had a stage for which no path to a stable product was found, and the other five were off by 0.8 eV on average (about 80%). RPBE has no dispersion term, so can put a state that dispersion binds, as it does a large adsorbed molecule, far too high. The methods' agreement is therefore also counted without it. A value “on a cluster” is a hybrid's on the slab, corrected to the named method on a cluster that is cut from it, and so isn't independent of that hybrid's."], "members": [{"member": "1, (*O)₂SiF₂, bond to *O (a back bond)", "note": "Its own record lists a doubt.", "r²SCAN+rVV10": 2.19, "CCSD(T) on a cluster": 2.95, "HSE06-D3(BJ)": 2.55, "rev-vdW-DF2": 1.82, "RPBE": 1.99, "ωB97M-V on a cluster": 2.81}, {"member": "2, (*O)SiF₃, bond to *O (a back bond)", "note": "Its own record lists a doubt.", "r²SCAN+rVV10": 1.99, "CCSD(T) on a cluster": 2.7, "HSE06-D3(BJ)": 2.4, "rev-vdW-DF2": 1.58, "RPBE": 1.76, "ωB97M-V on a cluster": 2.49}], "agreement": {"margin": 0.03, "all methods but CCSD(T) on a cluster and RPBE and ωB97M-V on a cluster": {"on_each_member's_sign": {"agree": 2, "disagree": 0}, "on_each_pair's_order": {"agree": 1, "disagree": 0}}, "all methods": {"on_each_member's_sign": {"agree": 2, "disagree": 0}, "on_each_pair's_order": {"agree": 1, "disagree": 0}}, "HSE06-D3(BJ) against r²SCAN+rVV10": {"on_each_member's_sign": {"agree": 2, "disagree": 0}, "on_each_pair's_order": {"agree": 1, "disagree": 0}, "mean_difference": 0.385, "mean_absolute_difference_as_percent_of_the_mean_size": 18.4, "mean_absolute_difference_in_changes_between_members_as_percent_of_their_mean_size": 25.0}, "rev-vdW-DF2 against r²SCAN+rVV10": {"on_each_member's_sign": {"agree": 2, "disagree": 0}, "on_each_pair's_order": {"agree": 1, "disagree": 0}, "mean_difference": -0.39, "mean_absolute_difference_as_percent_of_the_mean_size": 18.7, "mean_absolute_difference_in_changes_between_members_as_percent_of_their_mean_size": 20.0}, "CCSD(T) on a cluster against r²SCAN+rVV10": {"on_each_member's_sign": {"agree": 2, "disagree": 0}, "on_each_pair's_order": {"agree": 1, "disagree": 0}, "mean_difference": 0.735, "mean_absolute_difference_as_percent_of_the_mean_size": 35.2, "mean_absolute_difference_in_changes_between_members_as_percent_of_their_mean_size": 25.0}, "RPBE against r²SCAN+rVV10": {"on_each_member's_sign": {"agree": 2, "disagree": 0}, "on_each_pair's_order": {"agree": 1, "disagree": 0}, "mean_difference": -0.215, "mean_absolute_difference_as_percent_of_the_mean_size": 10.3, "mean_absolute_difference_in_changes_between_members_as_percent_of_their_mean_size": 15.0}, "ωB97M-V on a cluster against r²SCAN+rVV10": {"on_each_member's_sign": {"agree": 2, "disagree": 0}, "on_each_pair's_order": {"agree": 1, "disagree": 0}, "mean_difference": 0.56, "mean_absolute_difference_as_percent_of_the_mean_size": 26.8, "mean_absolute_difference_in_changes_between_members_as_percent_of_their_mean_size": 60.0}}}, {"quantity": "the adsorption energy, in eV", "methods_and_checks": ["Plane-wave PAW DFT on slabs in the DFT code, with no zero-point terms. A learned potential proposed the structures, r²SCAN+rVV10 converged them, and any other method is a single point on those. For five abstractions of H from silanes and germane by H or Br atoms in the gas, whose measured activation energies are 0.03 to 0.22 eV, r²SCAN+rVV10 and HSE06-D3(BJ) gave no barrier, and CCSD(T) on r²SCAN+rVV10's paths was 67% too low, so all missed our mark. The highest step of one atom's removal didn't predict the measured activation energies of eight whole etches of Si and SiO₂, and missed our mark. Three of those, all by halogens or their atoms, had a stage for which no path to a stable product was found, and the other five were off by 0.8 eV on average (about 80%). RPBE has no dispersion term, so can put a state that dispersion binds, as it does a large adsorbed molecule, far too high. The methods' agreement is therefore also counted without it. A value “on a cluster” is a hybrid's on the slab, corrected to the named method on a cluster that is cut from it, and so isn't independent of that hybrid's."], "members": [{"member": "1, (*O)₂SiF₂, bond to *O (a back bond)", "note": "Its own record lists a doubt.", "r²SCAN+rVV10": -0.08, "CCSD(T) on a cluster": -0.03, "HSE06-D3(BJ)": -0.04, "rev-vdW-DF2": -0.07, "RPBE": 0.07, "ωB97M-V on a cluster": -0.01}, {"member": "2, (*O)SiF₃, bond to *O (a back bond)", "note": "Its own record lists a doubt.", "r²SCAN+rVV10": -0.07, "CCSD(T) on a cluster": 0.0, "HSE06-D3(BJ)": -0.01, "rev-vdW-DF2": -0.05, "RPBE": 0.14, "ωB97M-V on a cluster": 0.03}], "agreement": {"margin": 0.03, "all methods but CCSD(T) on a cluster and RPBE and ωB97M-V on a cluster": {"on_each_member's_sign": {"agree": 1, "disagree": 0, "too_close_to_tell": 1}, "on_each_pair's_order": {"agree": 0, "disagree": 0, "too_close_to_tell": 1}}, "all methods": {"on_each_member's_sign": {"agree": 0, "disagree": 2}, "on_each_pair's_order": {"agree": 0, "disagree": 0, "too_close_to_tell": 1}}, "HSE06-D3(BJ) against r²SCAN+rVV10": {"on_each_member's_sign": {"agree": 1, "disagree": 0, "too_close_to_tell": 1}, "on_each_pair's_order": {"agree": 0, "disagree": 0, "too_close_to_tell": 1}, "mean_difference": 0.05, "mean_absolute_difference_as_percent_of_the_mean_size": 66.7, "mean_absolute_difference_in_changes_between_members_as_percent_of_their_mean_size": null}, "rev-vdW-DF2 against r²SCAN+rVV10": {"on_each_member's_sign": {"agree": 2, "disagree": 0}, "on_each_pair's_order": {"agree": 0, "disagree": 0, "too_close_to_tell": 1}, "mean_difference": 0.015, "mean_absolute_difference_as_percent_of_the_mean_size": 20.0, "mean_absolute_difference_in_changes_between_members_as_percent_of_their_mean_size": null}, "CCSD(T) on a cluster against r²SCAN+rVV10": {"on_each_member's_sign": {"agree": 0, "disagree": 0, "too_close_to_tell": 2}, "on_each_pair's_order": {"agree": 0, "disagree": 0, "too_close_to_tell": 1}, "mean_difference": 0.06, "mean_absolute_difference_as_percent_of_the_mean_size": 80.0, "mean_absolute_difference_in_changes_between_members_as_percent_of_their_mean_size": null}, "RPBE against r²SCAN+rVV10": {"on_each_member's_sign": {"agree": 0, "disagree": 2}, "on_each_pair's_order": {"agree": 0, "disagree": 0, "too_close_to_tell": 1}, "mean_difference": 0.18, "mean_absolute_difference_as_percent_of_the_mean_size": 240.0, "mean_absolute_difference_in_changes_between_members_as_percent_of_their_mean_size": null}, "ωB97M-V on a cluster against r²SCAN+rVV10": {"on_each_member's_sign": {"agree": 0, "disagree": 0, "too_close_to_tell": 2}, "on_each_pair's_order": {"agree": 0, "disagree": 0, "too_close_to_tell": 1}, "mean_difference": 0.085, "mean_absolute_difference_as_percent_of_the_mean_size": 113.3, "mean_absolute_difference_in_changes_between_members_as_percent_of_their_mean_size": null}}}, {"quantity": "the reaction energy, in eV", "methods_and_checks": ["Plane-wave PAW DFT on slabs in the DFT code, with no zero-point terms. A learned potential proposed the structures, r²SCAN+rVV10 converged them, and any other method is a single point on those. For five abstractions of H from silanes and germane by H or Br atoms in the gas, whose measured activation energies are 0.03 to 0.22 eV, r²SCAN+rVV10 and HSE06-D3(BJ) gave no barrier, and CCSD(T) on r²SCAN+rVV10's paths was 67% too low, so all missed our mark. The highest step of one atom's removal didn't predict the measured activation energies of eight whole etches of Si and SiO₂, and missed our mark. Three of those, all by halogens or their atoms, had a stage for which no path to a stable product was found, and the other five were off by 0.8 eV on average (about 80%). RPBE has no dispersion term, so can put a state that dispersion binds, as it does a large adsorbed molecule, far too high. The methods' agreement is therefore also counted without it. A value “on a cluster” is a hybrid's on the slab, corrected to the named method on a cluster that is cut from it, and so isn't independent of that hybrid's."], "members": [{"member": "1, (*O)₂SiF₂, bond to *O (a back bond)", "note": "Its own record lists a doubt. It's to the lowest product found. The path's own is +1.73 eV in r²SCAN+rVV10.", "r²SCAN+rVV10": 1.66, "CCSD(T) on a cluster": 1.88, "HSE06-D3(BJ)": 1.74, "rev-vdW-DF2": 1.46, "RPBE": 1.37, "ωB97M-V on a cluster": 1.77}, {"member": "2, (*O)SiF₃, bond to *O (a back bond)", "note": "Its own record lists a doubt.", "r²SCAN+rVV10": 2.0, "CCSD(T) on a cluster": 2.21, "HSE06-D3(BJ)": 2.08, "rev-vdW-DF2": 1.66, "RPBE": 1.11, "ωB97M-V on a cluster": 2.11}], "agreement": {"margin": 0.03, "all methods but CCSD(T) on a cluster and RPBE and ωB97M-V on a cluster": {"on_each_member's_sign": {"agree": 2, "disagree": 0}, "on_each_pair's_order": {"agree": 1, "disagree": 0}}, "all methods": {"on_each_member's_sign": {"agree": 2, "disagree": 0}, "on_each_pair's_order": {"agree": 0, "disagree": 1}}, "HSE06-D3(BJ) against r²SCAN+rVV10": {"on_each_member's_sign": {"agree": 2, "disagree": 0}, "on_each_pair's_order": {"agree": 1, "disagree": 0}, "mean_difference": 0.08, "mean_absolute_difference_as_percent_of_the_mean_size": 4.4, "mean_absolute_difference_in_changes_between_members_as_percent_of_their_mean_size": 0.0}, "rev-vdW-DF2 against r²SCAN+rVV10": {"on_each_member's_sign": {"agree": 2, "disagree": 0}, "on_each_pair's_order": {"agree": 1, "disagree": 0}, "mean_difference": -0.27, "mean_absolute_difference_as_percent_of_the_mean_size": 14.8, "mean_absolute_difference_in_changes_between_members_as_percent_of_their_mean_size": 41.2}, "CCSD(T) on a cluster against r²SCAN+rVV10": {"on_each_member's_sign": {"agree": 2, "disagree": 0}, "on_each_pair's_order": {"agree": 1, "disagree": 0}, "mean_difference": 0.215, "mean_absolute_difference_as_percent_of_the_mean_size": 11.7, "mean_absolute_difference_in_changes_between_members_as_percent_of_their_mean_size": 2.9}, "RPBE against r²SCAN+rVV10": {"on_each_member's_sign": {"agree": 2, "disagree": 0}, "on_each_pair's_order": {"agree": 0, "disagree": 1}, "mean_difference": -0.59, "mean_absolute_difference_as_percent_of_the_mean_size": 32.2, "mean_absolute_difference_in_changes_between_members_as_percent_of_their_mean_size": 176.5}, "ωB97M-V on a cluster against r²SCAN+rVV10": {"on_each_member's_sign": {"agree": 2, "disagree": 0}, "on_each_pair's_order": {"agree": 1, "disagree": 0}, "mean_difference": 0.11, "mean_absolute_difference_as_percent_of_the_mean_size": 6.0, "mean_absolute_difference_in_changes_between_members_as_percent_of_their_mean_size": 0.0}}}]}